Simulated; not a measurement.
{"formula": "LaFe3(BO3)4", "space_group": "R32", "property": "relaxed structure and formation energy", "method": {"name": "r²SCAN+U (U = 2.5 eV on Fe)", "program": "dft", "known_error": "On oxides and halides with a U in our tests, it missed measured formation enthalpies by 0.03 eV per atom and volumes by 1% on average. Its competing phases and elements may have used any of our builds. Put on one zero, their energies agreed within 0.13 meV per atom in nine of ten, but about one magnetic run in fifty ended in another state."}, "notes": ["A learned potential took the relaxation's first steps, and DFT finished it. No distortion of lower symmetry was looked for, except any that an order of spins or orbitals brings, so the crystal may be unstable against one.", "The hull is built from a list of measured and predicted phases of these elements, in the same method. Most of those were relaxed by a learned potential and then loosely by DFT, which in a few left the potential's cell as it was.", "The energies of the metals with a U, and of O₂, F₂ and Cl₂, each have a shift that is fitted to measured formation enthalpies.", "A label such as B1 counts that element's sites, in the structure's order.", "Our list of phases has no other structure of this formula, so none was compared.", "Its gap is called direct or indirect in the zone of the magnetic cell, which is twice as large as the crystal's primitive cell and folds its bands.", "In our tests on oxides, the gap in r²SCAN with a U missed measured ones by 0.5 eV on average, and was about as often too wide as too narrow.", "r²SCAN+U can choose the wrong magnetic order, or give one to a crystal that really has none."], "values": {"formation_energy_eV_per_atom": -2.499, "energy_above_hull_meV_per_atom": 15, "band_gap_eV": 2.61, "gap_is_direct": false, "least_direct_gap_eV": 2.63, "density_g_per_cm3": 4.36, "volume_Å3_per_atom": 10.32, "magnetic_order": "antiferromagnetic", "kind_of_order_is_decided_in_this_method": true, "net_moment_μB_per_formula_unit": 0.0, "dimensions_of_bonding": 3, "is_polar": false, "nearest_neighbours_Å": {"B–O": 1.37, "Fe–O": 1.96, "La–O": 2.44}, "neighbours": {"La": "6 O at 2.44 Å [distorted LaO₆ trigonal prism; 6 more O at 3.18 Å]", "Fe": "6 O (2 at 1.96, 2 at 2.05 and 2 at 2.07 Å) [FeO₆ octahedron, angles 77 to 98°]", "B1 and B2": "3 O at 1.37 to 1.38 Å", "O1 and O2": "1 B at 1.38 Å and 2 Fe at 2.05 to 2.07 Å", "O3": "1 B at 1.37 Å, 1 Fe at 1.96 Å (B–O–Fe 135°) and 1 La at 2.44 Å"}, "shortest_distances_of_other_pairs_Å": {"Fe–Fe": 3.21, "La–Fe": 3.81}, "lowest_mixture_of_other_formulas": [{"formula": "Fe2O3", "space_group": "R-3c", "share_of_atoms": 0.375, "formation_energy_eV_per_atom": -1.703, "structure_is_from": "the Materials Project"}, {"formula": "La4B14O27", "space_group": "C2/c", "share_of_atoms": 0.375, "formation_energy_eV_per_atom": -3.034, "structure_is_from": "the Materials Project"}, {"formula": "LaB5O9", "space_group": "P2_1/c", "share_of_atoms": 0.25, "formation_energy_eV_per_atom": -2.948, "structure_is_from": "the Materials Project"}], "energy_above_that_mixture_meV_per_atom": 15}, "measured": ["Measured at an unlisted temperature: a = 9.592 Å and c = 7.597 Å (Campá et al., Chemistry of Materials 9, 237, 1997; COD 4001752). The relaxed volume is 2.2% larger. In the measured cell, the relaxed fractional coordinates put every atom within 0.02 Å of its measured place.", "The measured Néel temperature is 22 K, by magnetisation and heat capacity, on a polycrystal (quoted by Fausti et al., arXiv:cond-mat/0604615, 2006).", "Measured: volume 10.09 Å³/atom (diffraction)."], "structure": {"cell": {"a": 9.643, "c": 7.686}, "sites": [["La", "3a", 0, 0, 0], ["Fe", "9d", 0.5507, 0, 0], ["B", "3b", 0, 0, 0.5], ["B", "9e", 0.4458, 0, 0.5], ["O", "9e", 0.5891, 0, 0.5], ["O", "9e", 0.8565, 0, 0.5], ["O", "18f", 0.026, 0.2163, 0.1879]], "relaxed_in": "r²SCAN+U (U = 2.5 eV on Fe)", "before_relaxation": {"source": "a measured one from the Crystallography Open Database", "space_group": "R32", "cell": {"a": 9.592, "c": 7.597}, "sites": [["La", "3a", 0, 0, 0], ["Fe", "9d", 0.5515, 0, 0], ["B", "3b", 0, 0, 0.5], ["B", "9e", 0.447, 0, 0.5], ["O", "9e", 0.5881, 0, 0.5], ["O", "9e", 0.8548, 0, 0.5], ["O", "18f", 0.0279, 0.2168, 0.1869]]}}, "notes_on_the_results": {"notes": ["Through its 6 O, La shares corners with 6 Fe and 6 B. Through its 6 O, Fe shares edges with 2 Fe, and corners with 2 La and 6 B. Through its 3 O, B1 shares corners with 6 Fe. Through its 3 O, B2 shares corners with 2 La and 4 Fe.", "The formation energy is relative to double hcp La, Fe's fitted energy, α-rhombohedral B and O₂'s fitted energy.", "The relaxed crystal is itself among the listed phases, one from the Materials Project, and the Materials Project or the COD lists a sample in its space group.", "Occupations of the d shells' natural orbitals, out of 1 for each spin, with U = 2.5 eV on Fe: Fe, majority 1.00 × 3, 0.99 × 2 and minority 0.24 × 2, 0.08 × 2, 0.07."]}, "run_times": {"relaxation_and_ground_state": ["r²SCAN+U single point, 7 runs: from 8 s (20 atoms, 54 k-points, light settings) to 16 s (20 atoms, 54 k-points, spin-polarised) on 4 vCPUs (AMD EPYC), summing to 92 s.", "r²SCAN+U single point, 7 runs (spin-polarised): from 10 s (40 atoms, 32 k-points, light settings) to 20 s (40 atoms, 108 k-points) on 16 vCPUs (AMD EPYC), summing to 1.7 min.", "r²SCAN+U relaxation, 2 runs (spin-polarised): 15 s (40 atoms, 3×3×3 k-mesh, 5 steps) and 17 s (20 atoms, 54 k-points, 7 steps) on 16 vCPUs (AMD EPYC).", "r²SCAN+U single point with band energies, 3 runs (40 atoms, 108 k-points, spin-polarised): from 29 s (bands at 13 k-points) to 50 s (bands at 43 k-points) on 16 vCPUs (AMD EPYC), summing to 1.9 min.", "Together these used 72 vCPU-minutes."]}}